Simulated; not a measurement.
{"formula": "Y3GaO", "space_group": "Cmcm", "property": "relaxed structure and formation energy", "method": {"name": "r²SCAN", "program": "dft", "known_error": "On compounds other than oxides and halides in our tests, it missed measured formation enthalpies by 0.06 eV per atom and volumes by 1.6% on average. Its competing phases and elements may have used one too. Put on one zero, their energies agreed within 0.13 meV per atom in nine of ten, but about one magnetic run in fifty ended in another state."}, "notes": ["A learned potential took the relaxation's first steps, and DFT finished it. No distortion of lower symmetry was looked for, except any that an order of spins or orbitals brings, so the crystal may be unstable against one.", "The hull is built from a list of measured and predicted phases of these elements, in the same method. Most of those were relaxed by a learned potential and then loosely by DFT, which in a few left the potential's cell as it was.", "In our tests the cohesive energies of 22 transition metals missed by 0.4 eV per atom on average, and a compound carries its elements' errors in proportion.", "The states at the Fermi level are averaged over about 0.1 eV.", "A label such as Y1 counts that element's sites, in the structure's order.", "The formation energy is relative to hcp Y (ferromagnetic in r²SCAN, unlike the real metal; the moments lower it by about 40 meV per atom), α-Ga and O₂ molecules.", "Our list of phases has no other structure of this formula, so none was compared."], "caution": "Some of these results are doubtful; see the notes after them.", "values": {"formation_energy_eV_per_atom": -1.582, "energy_above_hull_meV_per_atom": 36, "cohesive_energy_eV_per_atom": 5.19, "band_gap_eV": 0.0, "states_at_fermi_level_per_eV_per_atom": 0.5, "unenhanced_sommerfeld_coefficient_mJ_per_K2_per_mol_of_atoms": 1.18, "density_g_per_cm3": 5.55, "volume_Å3_per_atom": 21.07, "magnetic_order": "antiferromagnetic", "kind_of_order_is_decided_in_this_method": true, "net_moment_μB_per_formula_unit": 0.0, "dimensions_of_bonding": 3, "is_polar": false, "nearest_neighbours_Å": {"Y–O": 2.44, "Y–Ga": 3.0}, "neighbours": {"Y1": "2 O at 2.44 Å (149° apart), 2 Ga at 3.00 Å and 10 Y (4 at 3.44, 4 at 3.49 and 2 at 3.67 Å)", "Y2": "2 O at 2.46 Å (96° apart), 3 Ga (2 at 3.04 and 1 at 3.17 Å) and 10 Y at 3.28 to 3.77 Å", "Ga": "8 Y (2 at 3.00, 4 at 3.04 and 2 at 3.17 Å)", "O": "6 Y (2 at 2.44 and 4 at 2.46 Å) [OY₆ octahedron, angles 84 to 96°]"}, "shortest_distances_of_other_pairs_Å": {"Ga–Ga": 3.67}, "lowest_mixture_of_other_formulas": [{"formula": "Y3Ga2", "space_group": "I4/mcm", "share_of_atoms": 0.5, "formation_energy_eV_per_atom": -0.653, "structure_is_from": "the Materials Project"}, {"formula": "Y2O3", "space_group": "Ia-3", "share_of_atoms": 0.333, "formation_energy_eV_per_atom": -3.871, "structure_is_from": "the Materials Project"}, {"formula": "Y", "share_of_atoms": 0.167}], "energy_above_that_mixture_meV_per_atom": 36}, "structure": {"cell": {"a": 3.669, "b": 12.217, "c": 9.404}, "sites": [["Y", "4c", 0, 0.0533, 0.25], ["Y", "8f", 0, 0.3714, 0.0498], ["Ga", "4c", 0, 0.7472, 0.25], ["O", "4a", 0, 0, 0]], "relaxed_in": "r²SCAN", "before_relaxation": {"source": "a calculated one from the Alexandria database", "space_group": "Cmcm", "cell": {"a": 3.663, "b": 12.322, "c": 9.47}, "sites": [["Y", "4c", 0, 0.0523, 0.25], ["Y", "8f", 0, 0.3719, 0.05], ["Ga", "4c", 0, 0.7448, 0.25], ["O", "4a", 0, 0, 0]]}}, "notes_on_the_results": {"notes": ["The relaxed crystal is itself among the listed phases, one from Alexandria.", "Only some starts reach its moments, and DFT often gives such a metal moments that the real one lacks, so this one's may not be real."]}, "run_times": {"relaxation_and_ground_state": ["The learned potential PET-MAD, first guess at the structure, which DFT may not use (10 atoms): 10 s on 4 vCPUs (Intel Xeon).", "r²SCAN single point, 8 runs (10 atoms): from 9 s (160 k-points, light settings) to 61 s (160 k-points, spin-polarised, light settings) on 4 vCPUs (AMD EPYC), summing to 3.7 min.", "r²SCAN single point, 5 runs (spin-polarised): from 16 s (20 atoms, 80 k-points, light settings) to 34 s (20 atoms, 216 k-points) on 16 vCPUs, summing to 1.8 min.", "r²SCAN relaxation, 4 runs: from 10 s (10 atoms, 432 k-points, 4 steps) to 30 s (20 atoms, 96 k-points, spin-polarised, 5 steps) on 16 vCPUs (AMD EPYC), summing to 72 s.", "r²SCAN single point with band energies (20 atoms, 216 k-points, bands at 117 k-points, spin-polarised): 58 s on 16 vCPUs (Intel Xeon).", "Together these used 80 vCPU-minutes."]}}